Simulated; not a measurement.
{"formula": "Ba2In6Sn", "space_group": "P-3m1", "property": "optical response and colour of a metal", "method": {"name": "r²SCAN", "program": "dft", "known_error": "In our tests on 21 metals, its reflectance near 633 nm missed the measured one by 4 percentage points in the median, but by 19 to 28 in copper, TiN and AuAl₂, and in an earlier test by 38 in VN."}, "notes": ["The spectrum is that of independent particles, without local fields or spin–orbit coupling. The free electrons' damping isn't calculated, but taken as 0.1 eV. The transitions between bands are smeared by 0.1 eV, and their lifetimes, which would smooth peaks and dips, are left out.", "A reflectance is a flat surface's at normal incidence, and the colour is that of its mirror reflection in daylight. They and ε are means over polarisations. The film is free-standing and has that mean ε, and the sunlight is AM1.5G. The sphere is far smaller than the wavelength, and a value for a range is a mean over photon energy. The dip is the lowest clear local minimum from 390 to 750 nm, and its place is only rough.", "The lowest plasmon is taken as the first energy at which ε₁ rises through zero with an ε₂ under 2, or under 5 if that zero is sharp. The strongest peak of energy loss can lie far higher. Over 8 eV ε₁ often grazes zero, so the plasmon can be many eV wide, and another zero could have counted. Its energy hasn't been tested against measurement."], "values": {"unscreened_plasma_energy_of_free_electrons_eV": 3.76, "least_unscreened_plasma_energy_over_polarisations_eV": 2.91, "polarisation_of_plasmon_and_onset": "across c", "lowest_plasmon_eV": 10.66, "interband_onset_eV": null, "reflectance_percent": {"450 nm": 64, "550 nm": 60, "633 nm": 66, "650 nm": 67}, "permittivity_at_633_nm": {"ε1": -10, "ε2": 20}, "dip_in_reflectance": {"wavelength_nm": 520, "reflectance_percent": 59}, "interband_ε2": {"0.5 eV": 114, "0.75 eV": 52, "1 eV": 46, "1.25 eV": 43, "1.5 eV": 33, "2 eV": 19, "3 eV": 14, "5 eV": 3.4}, "plasmonic_quality_−ε1/ε2_at_633_nm": 0.51, "colour_CIELAB": {"L*": 82, "a*": 4, "b*": -2, "C*": 5}, "sunlight_absorbed_by_an_opaque_piece_percent": 33, "daylight_through_a_10_nm_film_percent": 22, "width_of_hyperbolic_range_eV": 0.0, "absorption_of_a_small_sphere_in_water_um2_per_um3": {"400 to 700 nm": 14, "700 to 1350 nm": 3.7}, "mean_interband_ε2_from_800_to_2500_nm": 52}, "structure": {"cell": {"a": 6.853, "c": 6.687}, "sites": [["Ba", "2d", "1/3", "2/3", 0.1435], ["In", "6i", 0.1786, 0.8214, 0.661], ["Sn", "1a", 0, 0, 0]], "relaxed_in": "r²SCAN", "starting_structure": "a calculated one from the Alexandria database"}, "ground_state": {"method": "r²SCAN", "program": "dft", "energy_above_hull_meV_per_atom": 73, "magnetic_order": "none"}, "notes_on_the_results": {"notes": ["The free electrons' plasma energy is 3.76 eV (4.1 across c and 2.9 along c). The plasmon is given for light polarised across c, where the crystal conducts best. With the transitions between bands, the lowest plasmon lies at 10.66 eV, where that polarisation's ε₁ rises through zero and ε₂, with the free electrons' part, is 0.32.", "For light polarised across c, the ε₂ of the transitions between bands is already over 1 at 0.3 eV, the lowest energy that is looked at, so no onset is given. A clear window, in which it stays under 1 just above the plasmon, is looked for only where the plasmon lies under 5 eV.", "At 633 nm, depending on the polarisation, it reflects 68% across c and 61% along c, a contrast of 8 points by the unrounded values.", "The absorption of a small sphere of it in water has no strong, clear peak between 0.5 and 5 eV, but rises to 135 μm² per μm³ by 5 eV. The sphere's plasmon needs ε₁ near −3.5 and a small ε₂.", "From 0.35 eV to 1.22 eV, ε₁ is negative for one polarisation and positive for another. But to count as hyperbolic it has to be larger in size than ε₂ in both, and no such range is 0.05 eV wide. Within that stretch it comes nearest at 0.84 eV, where ε is −29 + 52i across c and 18 + 48i along c."]}, "run_times": {"this_property": ["r²SCAN single point with independent-particle optics (9 atoms, 336 k-points, 141 bands, k·p interpolation between the k-points): 86 s on 4 vCPUs (AMD EPYC)."]}}